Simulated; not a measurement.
{"formula": "KBeScS3", "space_group": "Cmcm", "property": "Bader charges", "method": {"name": "r²SCAN, with Bader's analysis of the density", "program": "our DFT code", "known_error": "In our tests on over 100 crystals, our DFT code's and VASP's mean charges of an element differed by 0.01 e in the median, and by about 0.3 e at most, in perchlorates, where our DFT code's match a calculation with all the electrons."}, "notes": ["Sites are numbered by element in the order of the structure's list, and are given only where an element's atoms differ by 0.05 e or more.", "A Bader charge is not an oxidation state: in a salt it's usually smaller, and in an alloy it also counts how the atoms share the space.", "Our own script averages the atoms' charges, and gives any maximum of the density on a bond between two like atoms of a non-metal or metalloid to those atoms.", "The remaining notes are on the crystal's structure and ground state.", "The gap in r²SCAN is typically 20 to 30% too narrow, by our tests."], "structure": {"cell": {"a": 3.691, "b": 14.04, "c": 9.877}, "sites": [["K", "4c", 0, 0.2588, 0.25], ["Be", "4c", 0, 0.5376, 0.25], ["Sc", "4a", 0, 0, 0], ["S", "4c", 0, 0.9464, 0.25], ["S", "8f", 0, 0.3834, 0.5715]], "relaxed_in": "r²SCAN", "starting_structure": "a calculated one from the Open Quantum Materials Database"}, "values": {"mean_charges_e": {"K": 0.84, "Be": 1.67, "Sc": 1.88, "S": -1.46}, "charges_of_unlike_sites_e": {"S1": -1.51, "S2": -1.44}, "mean_basin_volumes_Å3": {"K": 20.9, "Be": 2.1, "Sc": 9.8, "S": 31.7}}, "ground_state": {"method": "r²SCAN", "program": "our DFT code", "energy_above_hull_meV_per_atom": 11, "magnetic_order": "none"}, "run_times": {"this_property": ["Our DFT code, r²SCAN single point with Bader charges (12 atoms, 160 k-points): 25 s on 4 vCPUs (Intel Xeon)."]}}